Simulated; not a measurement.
{"formula": "Zn2OF2", "space_group": "Ibam", "property": "electric field gradients and quadrupole couplings", "method": {"name": "r²SCAN", "program": "dft", "known_error": "In our tests on 74 crystals, 83 quadrupole couplings of various elements lay typically 10% from the measured ones, and within 25% four times in five, though small ones can be far off."}, "notes": ["The gradients are for atoms at rest. Vzz is the tensor's principal value of largest size. A coupling is the size of eQVzz/h, for the isotope's tabulated quadrupole moment Q (Stone, IAEA, INDC(NDS)-0833, 2021).", "The remaining notes are on the crystal's structure and ground state.", "The gap of an oxide of Zn, Cd, In or tetravalent Sn in r²SCAN is often half the real one."], "caution": "Some of these results are doubtful; see the notes after them.", "structure": {"cell": {"a": 5.126, "b": 8.103, "c": 5.673}, "sites": [["Zn", "8j", 0.2057, 0.104, 0], ["O", "4a", 0, 0, 0.25], ["F", "8j", 0.0707, 0.3395, 0]], "relaxed_in": "r²SCAN", "starting_structure": "a calculated one from the Open Quantum Materials Database"}, "values": {"sites": {"Zn": {"Vzz_1e21_V_per_m2": 5.89, "asymmetry": 0.48, "Vzz_axis": "towards a neighbouring F", "isotope": "67Zn", "quadrupole_coupling_size_MHz": 17.4, "highest_NQR_line_MHz": 5.01}, "O": {"Vzz_1e21_V_per_m2": -2.69, "asymmetry": 0.48, "isotope": "17O", "quadrupole_coupling_size_MHz": 1.66, "highest_NQR_line_MHz": 0.478}, "F": {"Vzz_1e21_V_per_m2": 7.61, "asymmetry": 0.81}}}, "ground_state": {"method": "r²SCAN", "program": "dft", "energy_above_hull_meV_per_atom": 85, "magnetic_order": "none"}, "notes_on_the_results": {"notes": ["Where the asymmetry is near 1, Vzz's sign and axis say little."]}, "run_times": {"this_property": ["r²SCAN single point with electric field gradients (10 atoms, 384 k-points): 9 s on 4 vCPUs (AMD EPYC)."]}}